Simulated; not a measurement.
{"formula": "Ca12Al14O33", "space_group": "I-4", "property": "relaxed structure and ground state", "method": {"name": "LAK", "program": "VASP 6.6.1", "in_general": "The crystal is relaxed with density functional theory in VASP, a plane-wave PAW code, using LAK, a meta-GGA functional, with spin. DFT starts from a learned potential's guess (PET-MAD or PET-OMat) where that lies near the starting structure, and from the starting structure too where the guess goes far. A few collinear magnetic orders are tried wherever a moment survives, and the relaxation keeps the starting symmetry unless such an order lowers it. All this is at 0 K, for perfectly ordered crystals, without zero-point energy, spin–orbit coupling, a Hubbard U or long-range dispersion forces. VASP gives the energies, forces and stresses, and our own optimiser moves the atoms and the cell, with the stress corrected for the finite cutoff.", "caveats": ["The real crystal has an extra oxide ion in a sixth of its cages, at random. This is an ordered model of it."]}, "values": {"volume_Å3_per_atom": 14.65, "density_g_per_cm3": 2.66, "formation_energy_eV_per_atom": -3.307, "band_gap_eV": 1.82, "least_direct_gap_eV": 1.82, "magnetic_order": "none"}, "structure": {"cell": {"a": 12.037, "c": 11.935}, "sites": [["Ca", "4e", 0, 0, 0.3208], ["Ca", "4f", 0, 0.5, 0.5149], ["Ca", "8g", 0.1109, 0.2468, 0.1227], ["Ca", "8g", 0.1357, 0.7543, 0.6232], ["Al", "2a", 0, 0, 0], ["Al", "2c", 0, 0.5, 0.25], ["Al", "8g", 0.0164, 0.7692, 0.8564], ["Al", "8g", 0.0183, 0.7302, 0.3923], ["Al", "8g", 0.126, 0.2505, 0.6255], ["O", "2b", 0, 0, 0.5], ["O", "8g", 0.0353, 0.1924, 0.7231], ["O", "8g", 0.0373, 0.3076, 0.5247], ["O", "8g", 0.0579, 0.597, 0.3411], ["O", "8g", 0.0587, 0.8933, 0.9204], ["O", "8g", 0.0675, 0.3178, 0.9361], ["O", "8g", 0.0686, 0.1939, 0.3068], ["O", "8g", 0.1472, 0.7115, 0.8165], ["O", "8g", 0.1534, 0.7796, 0.427]], "relaxed_in": "LAK", "starting_structure": "a calculated one from the Alexandria database", "before_relaxation": {"space_group": "I-4", "cell": {"a": 12.117, "c": 12.015}, "sites": [["Ca", "4e", 0, 0, 0.3227], ["Ca", "4f", 0, 0.5, 0.5141], ["Ca", "8g", 0.1116, 0.2468, 0.1232], ["Ca", "8g", 0.1354, 0.7535, 0.6234], ["Al", "2a", 0, 0, 0], ["Al", "2c", 0, 0.5, 0.25], ["Al", "8g", 0.0167, 0.7694, 0.857], ["Al", "8g", 0.0179, 0.7304, 0.3927], ["Al", "8g", 0.1258, 0.2504, 0.6257], ["O", "2b", 0, 0, 0.5], ["O", "8g", 0.0352, 0.1921, 0.7234], ["O", "8g", 0.037, 0.3082, 0.5253], ["O", "8g", 0.0578, 0.5972, 0.3412], ["O", "8g", 0.0599, 0.8933, 0.9209], ["O", "8g", 0.0672, 0.3179, 0.9366], ["O", "8g", 0.0697, 0.1941, 0.3074], ["O", "8g", 0.1475, 0.7116, 0.8161], ["O", "8g", 0.1533, 0.7797, 0.4272]]}}, "notes_on_the_results": {"notes": ["Relaxed Ca₁₂Al₁₄O₃₃: space group I-4, 59 atoms in the primitive cell, 14.65 Å³ per atom, 2.66 g/cm³", "Neighbours: Ca1 has 5 O (1 at 2.14, 2 at 2.41 and 2 at 2.48 Å) [distorted CaO₅ square pyramid; 2 more O at 3.23 Å]. Ca2, Ca3 and Ca4 have 6 O at 2.32 to 2.56 Å [distorted CaO₆ trigonal prism]. Al1, Al2, Al3, Al4 and Al5 have 4 O at 1.72 to 1.79 Å [AlO₄ tetrahedron, angles 98 to 121°]. O1 has 2 Ca at 2.14 Å (180° apart). O2, O3, O4, O8 and O9 have 2 Al at 1.74 to 1.79 Å (135 to 138° apart) and 2 Ca at 2.36 to 2.56 Å. O5 has 2 Al at 1.75 Å (138° apart) and 1 Ca at 2.32 Å. O6 and O7 have 1 Al at 1.72 to 1.74 Å and 3 Ca at 2.34 to 2.48 Å. The shortest Ca–Al distance is 3.11 Å, Al–Al 3.25 Å and Ca–Ca 3.44 Å.", "Formation energy: −3.307 eV per atom, from fcc Ca (space group Fm-3m), fcc Al (space group Fm-3m) and O₂ molecules.", "Magnetism: no moments survive from a start with parallel spins.", "Band gap (LAK): 1.82 eV, direct, at Γ."]}, "run_times": {"this_calculation": ["The learned potential PET-MAD, first guess at the structure, which DFT may not use (59 atoms): 22 s on 4 vCPUs (AMD EPYC).", "VASP, LAK single point, 2 runs (59 atoms): 9.1 min (2×2×2 k-mesh, spin-polarised, light settings) and 12 min (3×3×3 k-mesh) on 16 vCPUs.", "The learned potential PET-OMat, finite-difference Hessian to precondition DFT's relaxation (59 atoms): 23 s on 4 vCPUs (AMD EPYC).", "VASP, LAK relaxation (59 atoms, 2×2×2 k-mesh, 6 steps): 25 min on 16 vCPUs (AMD EPYC).", "VASP, LAK single point with band energies (59 atoms, 16 k-points, bands at 17 k-points): 31 min on 16 vCPUs (AMD EPYC).", "Together these used 20 vCPU-hours."]}}